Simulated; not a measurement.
{"formula": "Li2LaPuO2Se2", "space_group": "P4mm", "property": "effective masses", "method": {"name": "r²SCAN without spin–orbit coupling or phonons, as the bare bands' conductivity masses, averaged over each edge's carriers at 300 K", "program": "The DFT code and BoltzTraP2 26.3.1"}, "notes": ["A carrier's mass is the harmonic mean over directions.", "The distance to the next band is the least at one k-point, among the states within 0.1 eV of the edge.", "The masses are averaged over magnetic domains.", "A density-of-states mass is that of one band with both spins which would hold as many carriers.", "The moments are held in their order, which a real crystal may have lost at 300 K. Another order, even of nearly the same energy, can halve or double a heavy mass.", "Values are capped at 50 mₑ. A heavier mass is only rough, and the interpolation's noise can make it far too light.", "In reality an actinide's 5f bands are much changed by spin–orbit coupling and by correlation, which are left out, so the figures for any edge that is made of them are only a rough guide.", "Coordinates of k are in the reciprocal axes of the conventional cell.", "The remaining notes are on the crystal's structure and ground state.", "A partly filled 5f shell has several states in r²SCAN, and a calculation can end in one that is up to 0.1 eV per atom above the lowest, with another gap and another ranking of the magnetic orders.", "r²SCAN puts the filled 5f levels of plutonium too high and the empty ones too low, so the real gap may be much wider than r²SCAN's.", "The ground state's two gaps alone don't show whether spin–orbit coupling has inverted the bands.", "With spin–orbit coupling a gap in r²SCAN is usually too narrow, unless the bands are inverted, so it needn't be nearer the real one than the gap without.", "r²SCAN can choose the wrong magnetic order, or give one to a crystal that really has none."], "caution": "Some of these results are doubtful; see the notes after them.", "values": {"electron_mass_mₑ": 6.5, "electron_masses_by_direction_mₑ": {"in the ab plane": 4.5, "along c": "over 50"}, "electron_density_of_states_mass_mₑ": 5.7, "effective_density_of_conduction_states_at_300_K_per_cm3": 3.4e+20, "conduction_bottom_at": "near k = (0.41, 0, 0.5)", "distance_to_the_next_conduction_band_of_its_spin_eV": 0.25, "distance_to_the_conduction_bottom_of_the_other_spin_eV": 1.08, "hole_mass_mₑ": 14, "hole_masses_by_direction_mₑ": {"in the ab plane": 10, "along c": "over 50"}, "hole_density_of_states_mass_mₑ": 9.9, "effective_density_of_valence_states_at_300_K_per_cm3": 7.8e+20, "valence_top_at": "A", "distance_to_the_next_valence_band_of_its_spin_eV": 0.04, "distance_to_the_valence_top_of_the_other_spin_eV": 1.62}, "structure": {"cell": {"a": 4.05, "c": 9.022}, "sites": [["Li", "2c", 0.5, 0, 0], ["La", "1a", 0, 0, 0.3699], ["Pu", "1b", 0.5, 0.5, 0.6372], ["O", "2c", 0.5, 0, 0.5079], ["Se", "1a", 0, 0, 0.8302], ["Se", "1b", 0.5, 0.5, 0.1742]], "relaxed_in": "r²SCAN", "starting_structure": "a calculated one from the Open Quantum Materials Database"}, "ground_state": {"method": "r²SCAN", "program": "dft", "energy_above_hull_meV_per_atom": 12, "magnetic_order": "ferromagnetic", "kind_of_order_is_decided_in_this_method": false}, "notes_on_the_results": {"notes": ["Spin–orbit coupling, which is left out, takes much of r²SCAN's gap, so the real masses may be far from these, and even several times lighter.", "Electrons, whose edge lies at a point near k = (0.41, 0, 0.5): 4.51 mₑ in the ab plane and 55 along c, with a harmonic mean of 6.50. Their density-of-states mass, that of one band with both spins which would hold as many carriers as all their valleys do, is 5.66 mₑ. At the edge's own wavevector, the next band of its spin lies 0.45 eV higher. Among the states within 0.1 eV of the edge, that vertical distance falls to about 0.25 eV. The other spin's edge lies about 1.08 eV higher.", "Holes, whose edge lies at A: 10.3 mₑ in the ab plane and 75 along c, with a harmonic mean of 14.4. Their density-of-states mass, that of one band with both spins which would hold as many carriers as all their valleys do, is 9.87 mₑ. At the edge's own wavevector, the next band of its spin lies 0.22 eV lower. Among the states within 0.1 eV of the edge, that vertical distance falls to about 0.04 eV. The other spin's edge lies about 1.62 eV lower.", "HSE06 puts the conduction bottom at Γ, so the electrons' masses may differ from these.", "HSE06 puts the valence top at Γ, so the holes' masses may differ from these.", "The gap of these bands, 0.63 eV, is well under HSE06's, 2.60, so their edges may be other states than the real ones, or have other shapes.", "The remaining notes are on the crystal's structure and ground state.", "The ground state's moments on plutonium are the spins alone, without the orbital moments that spin–orbit coupling brings. The real moments on plutonium, and their order, may be quite different, or they may vanish.", "The magnetic order is undecided, since an order that lay near or below parallel spins in rougher runs has no final run on this structure.", "A distortion to a lower symmetry shifts atoms by up to 0.01 Å, which is averaged out in the structure that is given."], "on_the_method": {"known_error": "We have no test on magnets or on bands as narrow as its electrons' and holes', whose masses depend strongly on the functional, and whose real carriers often hop as small polarons."}}, "run_times": {"this_property": ["r²SCAN single point with band energies, 4 runs (8 atoms, 252 k-points, spin-polarised): from 29 s to 72 s (both of those: bands at 320 k-points) on 16 vCPUs, summing to 3.0 min.", "r²SCAN single point with band energies (8 atoms, 252 k-points, bands at 1 k-point, spin-polarised): 1.9 min on 4 vCPUs (Intel Xeon).", "BoltzTraP2, band interpolation and Boltzmann transport (8 atoms, 5 bands, 326 irreducible k-points): 6 s on 4 vCPUs (Intel Xeon).", "Together these used 56 vCPU-minutes."]}}